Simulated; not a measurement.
{"formula": "Ba(C2H2O4)(C2O4)·2H2O", "space_group": "C2/c", "property": "electric field gradients and quadrupole couplings", "method": {"name": "r²SCAN+rVV10", "program": "dft", "known_error": "In our tests on 74 crystals, 83 quadrupole couplings of various elements lay typically 10% from the measured ones, and within 25% four times in five, though small ones can be far off."}, "notes": ["The gradients are for atoms at rest. Vzz is the tensor's principal value of largest size. A coupling is the size of eQVzz/h, for the isotope's tabulated quadrupole moment Q (Stone, IAEA, INDC(NDS)-0833, 2021). A site's number counts its element's sites in the structure's order.", "Our tests had no ²H. Where water or a CH₃, NH₃ or NH₄ group turns, a measured coupling is an average, and can be far smaller.", "The remaining notes are on the crystal's structure and ground state.", "The gap in r²SCAN+rVV10 is typically 20 to 30% too narrow, by our tests."], "caution": "Some of these results are doubtful; see the notes after them.", "values": {"sites": {"Ba": {"Vzz_1e21_V_per_m2": -8.36, "asymmetry": 0.86, "isotope": "137Ba", "quadrupole_coupling_size_MHz": 47.7, "highest_NQR_line_MHz": 26.6}, "H1": {"Vzz_1e21_V_per_m2": 1.1, "asymmetry": 0.2, "isotope": "2H", "quadrupole_coupling_size_MHz": 0.076, "highest_NQR_line_MHz": 0.06}, "H2": {"Vzz_1e21_V_per_m2": 3.58, "asymmetry": 0.14, "isotope": "2H", "quadrupole_coupling_size_MHz": 0.247, "highest_NQR_line_MHz": 0.194}, "H3": {"Vzz_1e21_V_per_m2": 4.0, "asymmetry": 0.12, "isotope": "2H", "quadrupole_coupling_size_MHz": 0.276, "highest_NQR_line_MHz": 0.216}, "C1": {"Vzz_1e21_V_per_m2": 3.57, "asymmetry": 0.62}, "C2": {"Vzz_1e21_V_per_m2": 3.86, "asymmetry": 0.35}, "O1": {"Vzz_1e21_V_per_m2": -14.3, "asymmetry": 0.07, "Vzz_axis": "at 90° to its shortest bond (to C)", "isotope": "17O", "quadrupole_coupling_size_MHz": 8.85, "highest_NQR_line_MHz": 2.65}, "O2": {"Vzz_1e21_V_per_m2": 11.4, "asymmetry": 0.08, "Vzz_axis": "at 52° to the line to its nearest atom, an H", "isotope": "17O", "quadrupole_coupling_size_MHz": 7.04, "highest_NQR_line_MHz": 2.11}, "O3": {"Vzz_1e21_V_per_m2": -10.7, "asymmetry": 0.84, "Vzz_axis": "at 85° to its shortest bond (to C)", "isotope": "17O", "quadrupole_coupling_size_MHz": 6.63, "highest_NQR_line_MHz": 1.8}, "O4": {"Vzz_1e21_V_per_m2": -14.4, "asymmetry": 0.81, "Vzz_axis": "at 89° to the line to its nearest atom, an H", "isotope": "17O", "quadrupole_coupling_size_MHz": 8.94, "highest_NQR_line_MHz": 2.44}, "O5": {"Vzz_1e21_V_per_m2": -13.0, "asymmetry": 0.4, "Vzz_axis": "at 88° to its shortest bond (to C)", "isotope": "17O", "quadrupole_coupling_size_MHz": 8.04, "highest_NQR_line_MHz": 2.34}}}, "structure": {"cell": {"a": 14.295, "b": 5.323, "c": 12.261, "beta": 116.15}, "sites": [["Ba", "4e", 0, 0.1613, 0.25], ["H", "8f", 0.1076, 0.0841, 0.0452], ["H", "8f", 0.1901, 0.2655, 0.8137], ["H", "8f", 0.2324, 0.0814, 0.7489], ["C", "8f", 0.0239, 0.3875, 0.9818], ["C", "8f", 0.2341, 0.1619, 0.5391], ["O", "8f", 0.0111, 0.3575, 0.8776], ["O", "8f", 0.0772, 0.2418, 0.0737], ["O", "8f", 0.1372, 0.1195, 0.4971], ["O", "8f", 0.1881, 0.0896, 0.7901], ["O", "8f", 0.197, 0.4233, 0.3646]], "relaxed_in": "r²SCAN+rVV10", "starting_structure": "a calculated one from the Materials Project"}, "ground_state": {"method": "r²SCAN+rVV10", "program": "dft", "energy_above_hull_meV_per_atom": 49, "magnetic_order": "none"}, "notes_on_the_results": {"notes": ["By Löwdin's projections, O1's p orbital along the axis of Vzz holds 1.80 electrons, and the two across it 1.46 each on average; O4's p orbital along the axis of Vzz holds 1.95 electrons, and the two across it 1.56 each on average; O5's p orbital along the axis of Vzz holds 1.81 electrons, and the two across it 1.49 each on average. These counts move charge from anions to cations, so they compare only between sites with like neighbours, and to about 0.03 electron. In our tests such counts followed large changes of a gradient, but not always those of about 10%.", "Where the asymmetry is near 1, Vzz's sign and axis say little."]}, "run_times": {"this_property": ["r²SCAN+rVV10 single point with electric field gradients (42 atoms, 108 k-points): 19 s on 16 vCPUs (AMD EPYC).", "r²SCAN+rVV10 single point (42 atoms, 108 k-points): 45 s on 16 vCPUs (AMD EPYC).", "Together these used 17 vCPU-minutes."]}}